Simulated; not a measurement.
{"series": "the step H in the O vacancy → the vacancy + H on a nearby anion, in a cell of charge +1, at the O vacancy of amorphous SiO₂ in a stack of monoclinic HfO₂(001) on amorphous SiO₂, by its depth at interface 1, monoclinic HfO₂(001) under amorphous SiO₂", "what_changes": "its depth, and with it the local bonds and strain, which differ from site to site", "about": "These values are gathered from the members' own records, and the series may have further members that aren't given here. A pair of members is compared in the methods that have both. The methods disagree on it if two put it in opposite orders, each by more than any stated margin, and it's otherwise too close to tell if one is within that margin. Signs are counted likewise. A percentage is null where the mean size is within the margin. Agreement between methods doesn't show that they're right.", "quantities": [{"quantity": "the barrier from the start, in eV", "methods_and_checks": ["Plane-wave PAW DFT, with waves that fade out about a cutoff of 510 eV and end at 561, the one k-point (¼, ¼, ¼) and 0.01 eV of Gaussian smearing. A learned potential proposed each route, and r²SCAN and HSE06 each relaxed its ends and its elastic band, unless a member's note says otherwise. The other hybrids are single points on HSE06's path, and the other functionals on r²SCAN's. Each member has its own lowest route, so the partner atoms can differ, as well as what the series changes. A route has a start and an end. Each is this route's own local minimum, with the reactants or the products side by side, and their lowest form can lie well under it. Against 10 measured activation energies of H₂'s reaction with dangling bonds and of the H's loss, with zero-point terms, HSE06 was 0.35 eV off on average (16% of their size). That missed our marks, but beat predicting no change between like cases. The others' mean misses were: HISS 0.36 eV (17%), r²SCAN 0.39 eV (18%). At the Si and Ge of a channel, its barriers counted from H₂ in the gas were on average 0.33 eV too low (21%), and its energies to free an H atom 0.48 eV too high (18%). Some of the measured barriers count from H₂ dissolved in the oxide, which could move that first error by 0.1 eV (6%) either way. Those are all in Si, SiGe, SiC or SiO₂, and no other material's, passivant's or step's energy was checked."], "members": [{"member": "at a depth of -0.2 Å (O227, which was bonded to two Hf and one Si)", "note": "In HSE06 the program warned that an end may lie above its minimum, which would make the barrier from it too low. In HSE06 the path dips at least 0.14 eV under its start on that side of the top, so the barrier from that dip is higher."}, {"member": "at a depth of 0.6 Å (O266, which was bonded to one Hf and one Si)", "HSE06": 2.14, "HISS": 2.33, "r²SCAN": 2.22}]}, {"quantity": "the reverse barrier, in eV", "methods_and_checks": ["Plane-wave PAW DFT, with waves that fade out about a cutoff of 510 eV and end at 561, the one k-point (¼, ¼, ¼) and 0.01 eV of Gaussian smearing. A learned potential proposed each route, and r²SCAN and HSE06 each relaxed its ends and its elastic band, unless a member's note says otherwise. The other hybrids are single points on HSE06's path, and the other functionals on r²SCAN's. Each member has its own lowest route, so the partner atoms can differ, as well as what the series changes. A route has a start and an end. Each is this route's own local minimum, with the reactants or the products side by side, and their lowest form can lie well under it. Against 10 measured activation energies of H₂'s reaction with dangling bonds and of the H's loss, with zero-point terms, HSE06 was 0.35 eV off on average (16% of their size). That missed our marks, but beat predicting no change between like cases. The others' mean misses were: HISS 0.36 eV (17%), r²SCAN 0.39 eV (18%). At the Si and Ge of a channel, its barriers counted from H₂ in the gas were on average 0.33 eV too low (21%), and its energies to free an H atom 0.48 eV too high (18%). Some of the measured barriers count from H₂ dissolved in the oxide, which could move that first error by 0.1 eV (6%) either way. Those are all in Si, SiGe, SiC or SiO₂, and no other material's, passivant's or step's energy was checked."], "members": [{"member": "at a depth of -0.2 Å (O227, which was bonded to two Hf and one Si)", "note": "In HSE06 the program warned that an end may lie above its minimum, which would make the barrier from it too low. In HSE06 the path dips at least 0.14 eV under its start on that side of the top, so the barrier from that dip is higher.", "HSE06": 0.63, "HISS": 0.72, "r²SCAN": 0.58}, {"member": "at a depth of 0.6 Å (O266, which was bonded to one Hf and one Si)", "HSE06": 0.88, "HISS": 0.96, "r²SCAN": 0.83}], "agreement": {"margin": 0.05, "all methods": {"on_each_member's_sign": {"agree": 2, "disagree": 0}, "on_each_pair's_order": {"agree": 1, "disagree": 0}}, "HISS against HSE06": {"on_each_member's_sign": {"agree": 2, "disagree": 0}, "on_each_pair's_order": {"agree": 1, "disagree": 0}, "mean_difference": 0.085, "mean_absolute_difference_as_percent_of_the_mean_size": 11.3, "mean_absolute_difference_in_changes_between_members_as_percent_of_their_mean_size": 4.0}, "r²SCAN against HSE06": {"on_each_member's_sign": {"agree": 2, "disagree": 0}, "on_each_pair's_order": {"agree": 1, "disagree": 0}, "mean_difference": -0.05, "mean_absolute_difference_as_percent_of_the_mean_size": 6.6, "mean_absolute_difference_in_changes_between_members_as_percent_of_their_mean_size": 0.0}}}, {"quantity": "the reaction energy, in eV", "methods_and_checks": ["Plane-wave PAW DFT, with waves that fade out about a cutoff of 510 eV and end at 561, the one k-point (¼, ¼, ¼) and 0.01 eV of Gaussian smearing. A learned potential proposed each route, and r²SCAN and HSE06 each relaxed its ends and its elastic band, unless a member's note says otherwise. The other hybrids are single points on HSE06's path, and the other functionals on r²SCAN's. Each member has its own lowest route, so the partner atoms can differ, as well as what the series changes. A route has a start and an end. Each is this route's own local minimum, with the reactants or the products side by side, and their lowest form can lie well under it. Against 10 measured activation energies of H₂'s reaction with dangling bonds and of the H's loss, with zero-point terms, HSE06 was 0.35 eV off on average (16% of their size). That missed our marks, but beat predicting no change between like cases. The others' mean misses were: HISS 0.36 eV (17%), r²SCAN 0.39 eV (18%). At the Si and Ge of a channel, its barriers counted from H₂ in the gas were on average 0.33 eV too low (21%), and its energies to free an H atom 0.48 eV too high (18%). Some of the measured barriers count from H₂ dissolved in the oxide, which could move that first error by 0.1 eV (6%) either way. Those are all in Si, SiGe, SiC or SiO₂, and no other material's, passivant's or step's energy was checked."], "members": [{"member": "at a depth of -0.2 Å (O227, which was bonded to two Hf and one Si)", "note": "In HSE06 the program warned that an end may lie above its minimum, which would make the barrier from it too low. In HSE06 the path dips at least 0.14 eV under its start on that side of the top, so the barrier from that dip is higher.", "HSE06": 1.52, "HISS": 1.69, "r²SCAN": 1.62}, {"member": "at a depth of 0.6 Å (O266, which was bonded to one Hf and one Si)", "HSE06": 1.25, "HISS": 1.37, "r²SCAN": 1.4}], "agreement": {"margin": 0.05, "all methods": {"on_each_member's_sign": {"agree": 2, "disagree": 0}, "on_each_pair's_order": {"agree": 1, "disagree": 0}}, "HISS against HSE06": {"on_each_member's_sign": {"agree": 2, "disagree": 0}, "on_each_pair's_order": {"agree": 1, "disagree": 0}, "mean_difference": 0.145, "mean_absolute_difference_as_percent_of_the_mean_size": 10.5, "mean_absolute_difference_in_changes_between_members_as_percent_of_their_mean_size": 18.5}, "r²SCAN against HSE06": {"on_each_member's_sign": {"agree": 2, "disagree": 0}, "on_each_pair's_order": {"agree": 1, "disagree": 0}, "mean_difference": 0.125, "mean_absolute_difference_as_percent_of_the_mean_size": 9.0, "mean_absolute_difference_in_changes_between_members_as_percent_of_their_mean_size": 18.5}}}]}